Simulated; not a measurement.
{"formula": "Ag6TiCl12", "space_group": "R-3", "property": "plasma frequency and Fermi velocity", "method": {"name": "r²SCAN+rVV10", "program": "The DFT code and BoltzTraP2 26.3.1", "known_error": "In our tests on 28 metals, its plasma frequencies missed the measured ones by 13% in the median and were mostly too high, most of all in the magnets Fe and FeSn, at 1.7 and 2.6 times the measured."}, "notes": ["BoltzTraP2 interpolated the bands from 742 irreducible k-points. The sums over the Fermi surface are at 300 K, without spin–orbit coupling. The plasma frequency is Drude's, unscreened. All electrons are taken to have one mean free path λ, which isn't calculated. Correlations that make electrons heavier are left out."], "caution": "Some of these results are doubtful; see the notes after them.", "structure": {"cell": {"a": 11.309, "c": 11.76}, "sites": [["Ag", "18f", 0.0151, 0.2563, 0.6344], ["Ti", "3a", 0, 0, 0], ["Cl", "18f", 0.006, 0.1933, 0.3795], ["Cl", "18f", -0.0061, 0.8284, 0.1169]], "relaxed_in": "r²SCAN+rVV10", "starting_structure": "a calculated one from the Alexandria database"}, "values": {"plasma_frequency_eV": 0.85, "rms_fermi_velocity_1e5_m_per_s": 1.19, "resistivity_times_mean_free_path_1e-16_ohm_m2": 90.7, "lowest_plasma_frequency_eV": 0.15, "highest_plasma_frequency_eV": 1.04, "resistivity_times_mean_free_path_along_best_axis_1e-16_ohm_m2": 61.7, "resistivity_times_mean_free_path_along_worst_axis_1e-16_ohm_m2": null}, "ground_state": {"method": "r²SCAN+rVV10", "program": "dft", "energy_above_hull_meV_per_atom": 28, "magnetic_order": "none"}, "notes_on_the_results": {"notes": ["The plasma frequency is 1.04 eV in the ab plane and 0.15 along c, with a root mean square of 0.85. On their own k-mesh, these sums have 0.45 states per eV and atom at the Fermi level.", "The resistivity times λ is 61.7 × 10⁻¹⁶ Ω m² in the ab plane and 1600 along c, with a harmonic mean of 90.7. A product of over 999 isn't given as a value, since it is only rough, and the k-mesh's noise can make it far too low.", "A plasma frequency under 0.2 eV may be mostly the k-mesh's noise.", "The remaining notes are on the crystal's structure and ground state.", "The ground state's Fermi level lies about 0.2 eV below a gap of about 1.1 eV, with 2 holes between them for every 19 atoms.", "By the formula's charges, there are holes on its Ag or its anions, which r²SCAN+rVV10 may spread too far. So the real crystal may have moments or a gap, as most other salts with such holes do in our calculations."]}, "run_times": {"this_property": ["r²SCAN+rVV10 single point with band energies, 8 runs (19 atoms, 5×5×5 k-mesh): from 14 s (bands at 32 k-points) to 53 s (bands at 320 k-points) on 16 vCPUs (Intel Xeon), summing to 4.1 min.", "BoltzTraP2, band interpolation and Boltzmann transport, 4 runs (19 atoms, 5 bands): from 3 s (32 irreducible k-points) to 4 s (742 irreducible k-points) on 4 vCPUs (AMD EPYC), summing to 13 s.", "Together these used 67 vCPU-minutes."]}}